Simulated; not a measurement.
{"formula": "Sr(OH)I", "space_group": "Pnma", "property": "band gap under pressure", "method": {"name": "r²SCAN, from cells of slightly less and more volume with the shape and atoms relaxed, at 0 K", "program": "dft", "known_error": "In our tests of r²SCAN on nine mostly stiff crystals without moments, the gap's dE/d ln V was on average 1.0 eV from the measured one and its dE/dP 7 meV per GPa, though a soft crystal's error per GPa can be many times that."}, "notes": ["The slopes leave out spin–orbit coupling, which can change them.", "The remaining notes are on the crystal's structure and ground state.", "The gap in r²SCAN is typically 20 to 30% too narrow, by our tests.", "With spin–orbit coupling a gap in r²SCAN is usually too narrow, so it needn't be nearer the real one than the gap without."], "structure": {"cell": {"a": 7.754, "b": 4.26, "c": 10.823}, "sites": [["Sr", "4c", 0.1779, 0.25, 0.0792], ["O", "4c", 0.3678, 0.25, 0.4692], ["H", "4c", 0.2834, 0.25, 0.4037], ["I", "4c", 0.4736, 0.25, 0.8203]], "relaxed_in": "r²SCAN", "starting_structure": "a calculated one from the Materials Project"}, "values": {"gap_slope_with_pressure_meV_per_GPa": 189, "gap_slope_with_log_volume_eV": -4.83, "least_direct_gap_slope_with_log_volume_eV": -4.83, "hydrostatic_bulk_modulus_GPa": 25.5}, "ground_state": {"method": "r²SCAN", "program": "dft", "energy_above_hull_meV_per_atom": 0, "band_gap_eV": 4.54, "band_gap_with_spin_orbit_eV": 4.36, "magnetic_order": "none"}, "notes_on_the_results": {"notes": ["With 2% less and more volume (steps of 0.02 in ln V), and the shape and atoms relaxed, the pressure changes by +0.54 and −0.48 GPa, which is a bulk modulus of 25.5 GPa. Each 1% of volume changes a by 0.31%, b by 0.22% and c by 0.48%.", "The r²SCAN gap changes by +98 meV when squeezed and by −96 meV when stretched, so dE/d ln V is −4.83 eV and dE/dP is 189.5 meV per GPa.", "The gap stays direct, so the least direct gap has nearly the same slope."]}, "run_times": {"this_property": ["r²SCAN relaxation in a fixed cell, 6 runs (16 atoms, 120 k-points): from 11 s (2 steps) to 19 s (4 steps) on 16 vCPUs (AMD EPYC), summing to 95 s.", "r²SCAN single point with band energies, 3 runs (16 atoms, 36 k-points, bands at 39 k-points): 7 to 9 s each on 16 vCPUs (AMD EPYC), summing to 25 s.", "Together these used 32 vCPU-minutes."]}}